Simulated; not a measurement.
{"formula": "Y4Se3S", "space_group": "Pm-3m", "property": "plasma frequency and Fermi velocity", "method": {"name": "r²SCAN", "program": "The DFT code and BoltzTraP2 26.3.1", "known_error": "In our tests on 28 metals, its plasma frequencies missed the measured ones by 13% in the median and were mostly too high, most of all in the magnets Fe and FeSn, at 1.7 and 2.6 times the measured."}, "notes": ["BoltzTraP2 interpolated the bands from 280 irreducible k-points. The sums over the Fermi surface are at 300 K, without spin–orbit coupling. The plasma frequency is Drude's, unscreened. All electrons are taken to have one mean free path λ, which isn't calculated. Correlations that make electrons heavier are left out."], "caution": "The crystal's structure or ground state is in some doubt; see the notes after the results.", "values": {"plasma_frequency_eV": 6.31, "rms_fermi_velocity_1e5_m_per_s": 8.54, "resistivity_times_mean_free_path_1e-16_ohm_m2": 11.1}, "structure": {"cell": {"a": 5.705}, "sites": [["Y", "1a", 0, 0, 0], ["Y", "3c", 0, 0.5, 0.5], ["Se", "3d", 0.5, 0, 0], ["S", "1b", 0.5, 0.5, 0.5]], "relaxed_in": "r²SCAN", "starting_structure": "a calculated one from the Alexandria database"}, "ground_state": {"method": "r²SCAN", "program": "dft", "energy_above_hull_meV_per_atom": 31, "magnetic_order": "none"}, "notes_on_the_results": {"notes": ["On their own k-mesh, these sums have 0.48 states per eV and atom at the Fermi level.", "The remaining notes are on the crystal's structure and ground state.", "Another structure of this formula, one from Alexandria in space group Cmmm, lies 26 meV per atom below the crystal."]}, "run_times": {"this_property": ["r²SCAN single point with band energies, 3 runs (8 atoms, 256 k-points): from 9 s (bands at 55 k-points) to 13 s (bands at 140 k-points) on 4 vCPUs, summing to 32 s.", "r²SCAN single point with band energies, 4 runs (8 atoms, 256 k-points): from 9 s to 10 s (both of those: bands at 320 k-points) on 16 vCPUs (AMD EPYC), summing to 38 s.", "BoltzTraP2, band interpolation and Boltzmann transport, 4 runs (8 atoms, 6 bands): from 14 s (55 irreducible k-points) to 16 s (280 irreducible k-points) on 4 vCPUs (Intel Xeon), summing to 59 s.", "Together these used 16 vCPU-minutes."]}}